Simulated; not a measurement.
{"formula": "AgZn5Ga2", "space_group": "I4/mmm", "property": "plasma frequency and Fermi velocity", "method": {"name": "r²SCAN", "program": "The DFT code and BoltzTraP2 26.3.1", "known_error": "In our tests on 28 metals, its plasma frequencies missed the measured ones by 13% in the median and were mostly too high, most of all in the magnets Fe and FeSn, at 1.7 and 2.6 times the measured."}, "notes": ["BoltzTraP2 interpolated the bands from 2728 irreducible k-points. The sums over the Fermi surface are at 300 K, without spin–orbit coupling. The plasma frequency is Drude's, unscreened. All electrons are taken to have one mean free path λ, which isn't calculated. Correlations that make electrons heavier are left out."], "values": {"plasma_frequency_eV": 9.22, "rms_fermi_velocity_1e5_m_per_s": 13.6, "resistivity_times_mean_free_path_1e-16_ohm_m2": 8.24, "lowest_plasma_frequency_eV": 7.89, "highest_plasma_frequency_eV": 9.82, "resistivity_times_mean_free_path_along_best_axis_1e-16_ohm_m2": 7.41, "resistivity_times_mean_free_path_along_worst_axis_1e-16_ohm_m2": 10.6}, "structure": {"cell": {"a": 6.915, "c": 5.281}, "sites": [["Ag", "2a", 0, 0, 0], ["Zn", "2b", 0, 0, 0.5], ["Zn", "8f", 0.25, 0.25, 0.25], ["Ga", "4c", 0, 0.5, 0]], "relaxed_in": "r²SCAN", "starting_structure": "a calculated one from the Alexandria database"}, "ground_state": {"method": "r²SCAN", "program": "dft", "energy_above_hull_meV_per_atom": 99, "magnetic_order": "none"}, "notes_on_the_results": {"notes": ["The plasma frequency is 9.82 eV in the ab plane and 7.89 along c, with a root mean square of 9.22. On their own k-mesh, these sums have 0.28 states per eV and atom at the Fermi level.", "The resistivity times λ is 7.41 × 10⁻¹⁶ Ω m² in the ab plane and 10.6 along c, with a harmonic mean of 8.24."]}, "run_times": {"this_property": ["r²SCAN single point with band energies, 2 runs (8 atoms, 320 k-points): 12 s (bands at 75 k-points) and 17 s (bands at 196 k-points) on 4 vCPUs (AMD EPYC).", "r²SCAN single point with band energies, 8 runs (8 atoms, 320 k-points): from 9 s (bands at 320 k-points) to 26 s (bands at 1,364 k-points) on 16 vCPUs, summing to 2.2 min.", "BoltzTraP2, band interpolation and Boltzmann transport, 5 runs (8 atoms): from 10 s (5 bands, 75 irreducible k-points) to 76 s (6 bands, 2,728 irreducible k-points) on 4 vCPUs (AMD EPYC), summing to 2.2 min.", "Together these used 47 vCPU-minutes."]}}